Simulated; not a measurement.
{"formula": "Sc6BiSb5", "space_group": "C2/m", "property": "electric field gradients and quadrupole couplings", "method": {"name": "r²SCAN+rVV10", "program": "dft", "known_error": "In our tests on 74 crystals, 83 quadrupole couplings of various elements lay typically 10% from the measured ones, and within 25% four times in five, though small ones can be far off."}, "notes": ["Spin–orbit coupling is left out, which can move the gradients at and beside Bi and Sb. In our tests it moved some heavy elements' by next to nothing, and Bi's in Bi₂Se₃ by over half."], "caution": "Some of these results are doubtful; see the notes after them.", "structure": {"cell": {"a": 7.201, "b": 12.466, "c": 7.205, "beta": 109.45}, "sites": [["Sc", "4i", 0.254, 0, 0.7489], ["Sc", "8j", 0.2469, 0.3312, 0.7472], ["Bi", "2a", 0, 0, 0], ["Sb", "2d", 0, 0.5, 0.5], ["Sb", "4g", 0, 0.333, 0], ["Sb", "4h", 0, 0.1651, 0.5]], "relaxed_in": "r²SCAN+rVV10", "starting_structure": "a calculated one from the Alexandria database"}, "values": {"sites": null}, "ground_state": {"method": "r²SCAN+rVV10", "program": "dft", "energy_above_hull_meV_per_atom": 2, "magnetic_order": "none"}, "notes_on_the_results": {"notes": ["The gradients are for atoms at rest. Vzz is the tensor's principal value of largest size, in 10²¹ V/m², and η its asymmetry. C_Q is the size of eQVzz/h, for ²⁰⁹Bi, which has spin 9/2 and Q = −422 mb (arXiv:2503.19488). A site's number counts its element's sites in the structure's order. None is given as a value, since a gradient at Bi didn't settle.", "The gradient at Bi didn't settle, since its Vzz of about −0.51 changes by 0.48 on a coarser mesh of k-points.", "Vzz at other sites: Sc1 +0.07, Sc2 +0.07, Sb1 −1.25, Sb2 +0.13, Sb3 +0.67. Vzz at Sb2 and Sb3 is unsure, since it changes much with the k-points.", "At another element's site that isn't called unsure, a coarser mesh of k-points may change the gradient by up to a quarter, or by 0.04 × 10²¹ V/m² where it is small."]}, "run_times": {"this_property": ["r²SCAN+rVV10 single point with electric field gradients, 2 runs (12 atoms, 800 eV cutoff): 39 s (288 k-points) and 76 s (600 k-points) on 16 vCPUs (AMD EPYC)."]}}